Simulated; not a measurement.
{"formula": "NdOsO4", "space_group": "Pna2_1", "property": "electric field gradients and quadrupole couplings", "method": {"name": "r²SCAN", "program": "our DFT code", "known_error": "These runs use our DFT code's usual PAW data, as the ground state did."}, "notes": ["The gradients are for atoms at rest. Vzz is the tensor's principal value of largest size. A coupling is the size of eQVzz/h, for the isotope's tabulated quadrupole moment Q (Stone, IAEA, INDC(NDS)-0833, 2021). A site's number counts its element's sites in the structure's order.", "Spin–orbit coupling is left out, which can move the gradients at and beside Os. In our tests it moved some heavy elements' by next to nothing, and Bi's in Bi₂Se₃ by over half.", "The gradients are those of the magnetic state, whose order, uneven filling of the orbitals or slight distortion can give a site a gradient or an asymmetry that the structure's symmetry forbids. Where it makes a site's atoms differ, the largest is given. An NQR line leaves out the hyperfine field of that order, which would split it.", "The gradient at Os depends on how its open d shell is filled, which spin–orbit coupling, left out here, can change. In our tests on four salts of Fe with nearly degenerate d orbitals, the splittings were mostly 1.6 to 3 times too large.", "Any hyperfine field from the 4f moments of Nd is left out.", "The remaining notes are on the crystal's structure and ground state.", "Nd is calculated as trivalent, with its 4f electrons held in the core, so their moment and levels are left out. Its PAW file is pslibrary's, regenerated with an added f projector that was set by agreement with VASP.", "With spin–orbit coupling a gap in r²SCAN is usually too narrow, so it needn't be nearer the real one than the gap without.", "The ground state's values with spin–orbit coupling are our DFT code's without it, plus the changes that VASP finds in r²SCAN, since our DFT code can't add it with our PAW files that hold 4f electrons in the core.", "The magnetic orders were compared without spin–orbit coupling, which is strong on Os, and can change which is lowest.", "r²SCAN can choose the wrong magnetic order, or give one to a crystal that really has none."], "caution": "The crystal's structure or ground state is in some doubt; see the notes after the results.", "structure": {"cell": {"a": 14.919, "b": 7.559, "c": 5.493}, "sites": [["Nd", "4a", 0.0619, 0.123, 0], ["Nd", "4a", 0.0992, 0.6197, 0.0608], ["Os", "4a", 0.1655, 0.3732, 0.5656], ["Os", "4a", 0.1686, 0.8736, 0.5718], ["O", "4a", 0.0517, 0.3993, 0.7516], ["O", "4a", 0.0597, 0.8445, 0.7687], ["O", "4a", 0.0841, 0.8968, 0.2949], ["O", "4a", 0.1041, 0.3417, 0.2701], ["O", "4a", 0.1612, 0.1237, 0.6497], ["O", "4a", 0.1681, 0.6241, 0.479], ["O", "4a", 0.2219, 0.8268, 0.8931], ["O", "4a", 0.2266, 0.4215, 0.8762]], "relaxed_in": "r²SCAN", "starting_structure": "a measured one from the Crystallography Open Database"}, "values": {"sites": {"Nd1": {"Vzz_1e21_V_per_m2": null}, "Nd2": {"Vzz_1e21_V_per_m2": null}, "Os1": {"Vzz_1e21_V_per_m2": -12.6, "asymmetry": 0.59, "Vzz_axis": "towards a neighbouring O", "isotope": "189Os", "quadrupole_coupling_size_MHz": 262, "highest_NQR_line_MHz": 138}, "Os2": {"Vzz_1e21_V_per_m2": -9.45, "asymmetry": 0.29, "Vzz_axis": "at 15° to its shortest bond (to O)", "isotope": "189Os", "quadrupole_coupling_size_MHz": 196, "highest_NQR_line_MHz": 99.6}, "O1": {"Vzz_1e21_V_per_m2": 6.9, "asymmetry": 0.19, "isotope": "17O", "quadrupole_coupling_size_MHz": 4.27, "highest_NQR_line_MHz": 1.27}, "O2": {"Vzz_1e21_V_per_m2": 6.54, "asymmetry": 0.26, "isotope": "17O", "quadrupole_coupling_size_MHz": 4.05, "highest_NQR_line_MHz": 1.2}, "O3": {"Vzz_1e21_V_per_m2": 6.95, "asymmetry": 0.13, "isotope": "17O", "quadrupole_coupling_size_MHz": 4.3, "highest_NQR_line_MHz": 1.29}, "O4": {"Vzz_1e21_V_per_m2": 5.9, "asymmetry": 0.06, "isotope": "17O", "quadrupole_coupling_size_MHz": 3.65, "highest_NQR_line_MHz": 1.1}, "O5": {"Vzz_1e21_V_per_m2": 9.3, "asymmetry": 0.11, "isotope": "17O", "quadrupole_coupling_size_MHz": 5.76, "highest_NQR_line_MHz": 1.72}, "O6": {"Vzz_1e21_V_per_m2": 8.71, "asymmetry": 0.16, "isotope": "17O", "quadrupole_coupling_size_MHz": 5.39, "highest_NQR_line_MHz": 1.61}, "O7": {"Vzz_1e21_V_per_m2": 8.36, "asymmetry": 0.2, "isotope": "17O", "quadrupole_coupling_size_MHz": 5.17, "highest_NQR_line_MHz": 1.54}, "O8": {"Vzz_1e21_V_per_m2": 6.52, "asymmetry": 0.51, "isotope": "17O", "quadrupole_coupling_size_MHz": 4.03, "highest_NQR_line_MHz": 1.16}}}, "ground_state": {"method": "r²SCAN", "program": "our DFT code", "energy_above_hull_meV_per_atom": 0, "magnetic_order_without_4f_moments": "ferrimagnetic"}, "notes_on_the_results": {"notes": ["In 10²¹ V/m², Vzz comes out as +18.2 (asymmetry 0.67) at Nd1 and −16.6 (asymmetry 0.77) at Nd2. That isn't given as a value, since the 4f electrons are frozen as a round shell, which leaves out their own gradient.", "By Löwdin's projections in our DFT code, Os1's d orbitals hold 5.73 electrons, and dxy + dx²−y² − (dxz + dyz)/2 − dz² is 0.00, with z along the axis of Vzz; Os2's d orbitals hold 5.74 electrons, and dxy + dx²−y² − (dxz + dyz)/2 − dz² is 0.00, with z along the axis of Vzz. These counts move charge from anions to cations, so they compare only between sites with like neighbours, and to about 0.03 electron. A positive imbalance makes Vzz more positive, but uneven p orbitals, which aren't counted, often outweigh it.", "We haven't compared a gradient at Os1 and Os2 with measurement, so the known error doesn't cover it.", "The remaining notes are on the crystal's structure and ground state.", "The ground state's band edges weren't searched for again with spin–orbit coupling, so its gap with that may be too wide.", "Without a U, the gap in r²SCAN of a compound with moments on an open d shell can be several times too narrow."]}, "run_times": {"this_property": ["Our DFT code, r²SCAN single point with electric field gradients (48 atoms, 64 k-points, spin-polarised): 4.6 min on 16 vCPUs (Intel Xeon).", "Our DFT code, r²SCAN single point (48 atoms, 64 k-points, spin-polarised): 2.9 min on 16 vCPUs (AMD EPYC).", "Together these used 2.0 vCPU-hours."]}}